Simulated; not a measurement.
{"material": "amorphous SiO₂/largely crystalline HfO₂ with an oxide layer of W, at 10.9×10¹⁴ cations/cm²", "family": "thinner and thicker dipole layers between amorphous silica and largely crystalline hafnia", "design": {"dopant": "W", "codopant": null, "share": 50, "cations": 12}, "added_cations_1e14_per_cm2": {"W": 10.88}, "method": "Learned potentials made this structure. NEP89 quenched the two films, and PET-MAD relaxed them, and then, with every mass set to 25 u, melted the middle of the stack at 5000 K, held it at 3200 K for 4.5 ps, cooled it to 1400 K in 9 ps and then to 100 K, and relaxed it. r²SCAN at 500 eV (PAW, Γ point, dipole correction) then relaxed it for up to 12 steps, towards 0.12 eV/Å. Atoms tagged 0 stayed where the potentials put them, and those tagged 2 moved as one body. The undoped stacks' and crystalline oxides' values were calculated beforehand in the DFT code, with the same PAW files. A threshold shift is the vacuum step of a blank, which is the same stack with a layer of HfO₂, less this stack's. Each film's order is measured by the strongest Bragg peak of its outermost 12 cations, which is 1 in a perfect crystal. With only that many atoms, even a glass has a sizeable peak by chance. They are mostly atoms that are held during the melt, so either film can be less ordered nearer the layer. A cell counts only if a chain of bonds to oxygen joins the silica to the hafnia. By our own rule, a bond is within 1.25 times the sum of two covalent radii, or 3.1 Å for Ag, Cd, Hg, Tl, Pb, Bi and Po. This test wasn't applied to the blank's cells, or to those of the check against measurements. The blank's layer has as many cations as this one. What HSE06 adds to the blank is taken from a blank with eight.", "check_against_measurements": "At this dose the method failed its check. With La, Al and Y, mean shifts from the blank were 0.37 V off, where predicting no shift gives 0.29, though the three came out in the measured order. From the stack with no layer, which wasn't the check's zero, they were 0.20 V off. The measured values were interpolated or scaled from other doses, and the other elements and quantities are unchecked at this one. No measured shift was compared for W.", "limits": "There is no silicon channel, gate metal or fixed charge, and the layer was put at the interface by hand. The potentials have no explicit long-range electrostatics. PET-MAD's energies favour large dipoles more than r²SCAN's do, so it probably exaggerates differences between layers. The slab's free faces can set its gap. The melt's height is fixed by an assumed volume for each oxide, which the added thickness mostly repeats.", "zero_of_the_shifts": "The blank only adds HfO₂ to HfO₂, which should shift nothing, yet its vacuum step lies 0.41 ± 0.05 V from that of the stack with no layer, for an unknown cause. So the zero of these shifts is unsure by about that much, and those from the blank were mostly more negative than the measured ones. This layer's mean shift is negative from the blank and positive from the stack with no layer, so the calculation doesn't show which way it moves a threshold.", "threshold_shift_of_all_cells_V": {"mean": -0.392, "standard_error": 0.086, "cells": 108, "mean_from_the_stack_with_no_layer": 0.01}, "r2SCAN": {"vacuum_step_hafnia_less_silica_eV": -0.74, "slab_gap_eV": 2.243, "highest_filled_state_shares": {"Si": 0.0, "O": 0.93, "Hf": 0.07, "W": 0.0}, "lowest_empty_state_shares": {"Si": 0.0, "O": 0.39, "Hf": 0.01, "W": 0.6}, "threshold_shift_V": -1.014, "largest_force_left_eV_per_angstrom": 0.252, "dopants": {"W": {"effective_coordination_number": 4.26, "oxygen_bond_angstrom": 1.812, "share_of_its_oxygens_on_Si": 0.09, "share_of_its_oxygens_on_Hf": 0.41}}, "strongest_Bragg_peak_of_the_outermost": {"Hf": 1.0, "Si": 0.51}, "fewest_bonds_to_cut_to_part_the_films": 4, "Si_O_Si_bridges": 46, "oxygens_on_one_Si": 4, "O_O_bonds": 0}, "structure_from_the_learned_potentials": {"cell_angstrom": [10.5, 10.5, 33.0], "elements": "Si O O O O O O O O O Si O Si O O Si Si Si O O O O Si O O O O O Si O O Si O O O Si Si O O O O O O O O Si O Si O O Si Si Si O Si Si Si Si O O Si O O Si O O O Si O O Si O O O Hf Hf Hf O O Hf Hf O O O O Hf O O O Hf O O Hf O O O Hf O O Hf Hf Hf O Hf O O O O Hf O Hf O O O Hf Hf O O O O Hf O Hf O Hf O O O O Hf O O O O O O O Hf O O O O Hf Hf O O W W O O O O O O O W O W O O O O O O W O O O O O W O W W O O O O O W W O O O W W O O O O O O", "tags": "101111111000101100001001001001001111110001001000101111111000110011000111211211111111222211121212121221211221222221112122212122121222112111211222111111111111111111111111111111111111111111111111", "positions_angstrom": [[7.601, 4.149, 12.914], [1.604, 3.578, 8.756], [8.915, 1.596, 9.947], [10.052, 4.706, 10.364], [7.649, 4.673, 14.439], [7.96, 9.669, 9.946], [7.329, 0.838, 11.881], [7.87, 5.374, 11.887], [5.374, 9.966, 10.8], [5.848, 6.997, 9.118], [1.526, 3.075, 7.223], [8.261, 9.441, 5.491], [8.723, 1.647, 11.591], [1.726, 1.472, 7.157], [10.009, 6.769, 12.126], [0.595, 7.561, 13.064], [8.939, 3.014, 6.138], [4.393, 4.19, 7.165], [9.164, 0.213, 7.614], [5.529, 4.785, 6.106], [3.54, 1.334, 10.137], [5.599, 0.946, 6.32], [9.341, 0.075, 5.997], [0.398, 9.145, 12.895], [7.541, 5.536, 7.676], [2.897, 3.779, 6.559], [3.679, 2.884, 12.166], [0.413, 10.182, 5.735], [8.28, 0.438, 8.935], [2.046, 7.202, 12.411], [4.138, 5.215, 8.397], [7.196, 8.347, 6.124], [2.063, 5.13, 10.78], [7.095, 8.796, 12.348], [0.472, 9.99, 10.39], [0.637, 10.417, 11.973], [1.485, 9.062, 9.542], [6.151, 3.468, 12.688], [1.435, 9.415, 7.975], [3.192, 10.084, 6.087], [8.231, 4.339, 5.434], [9.933, 0.899, 12.312], [5.116, 2.912, 7.86], [6.744, 0.899, 8.65], [8.475, 6.754, 9.818], [7.1, 5.345, 6.116], [7.702, 2.66, 7.161], [7.386, 6.855, 8.62], [2.931, 9.34, 10.186], [7.171, 6.848, 5.436], [1.032, 4.043, 10.203], [4.751, 5.946, 9.688], [2.657, 1.894, 11.399], [8.658, 3.036, 12.392], [4.13, 10.344, 9.857], [9.143, 5.912, 11.044], [6.93, 9.93, 11.184], [1.708, 10.411, 6.719], [7.702, 8.119, 7.653], [9.097, 1.572, 5.346], [4.779, 4.072, 12.13], [2.853, 6.322, 15.75], [4.488, 10.1, 8.316], [6.295, 1.896, 7.458], [1.258, 7.48, 9.842], [3.323, 3.367, 15.737], [5.653, 8.899, 6.141], [4.717, 10.113, 6.707], [10.487, 3.394, 6.648], [1.285, 2.694, 11.054], [2.263, 6.717, 10.897], [3.787, 6.945, 10.472], [4.639, 5.872, 27.654], [5.825, 2.444, 20.27], [7.316, 3.837, 19.89], [6.078, 9.376, 26.127], [7.43, 7.256, 18.85], [4.151, 4.296, 22.712], [8.86, 3.725, 21.465], [8.176, 0.352, 23.744], [6.638, 0.488, 19.906], [3.382, 2.014, 23.229], [6.277, 2.361, 23.923], [6.338, 5.806, 23.934], [2.197, 5.874, 27.603], [0.827, 2.375, 26.122], [9.89, 9.374, 27.654], [4.963, 0.625, 25.836], [1.476, 5.829, 23.956], [4.99, 9.073, 22.479], [7.806, 0.643, 21.739], [10.212, 7.625, 25.839], [2.134, 7.704, 23.495], [4.964, 7.623, 25.84], [6.802, 1.013, 17.764], [10.213, 4.125, 25.838], [5.132, 2.419, 22.32], [2.197, 2.375, 27.595], [7.391, 9.128, 19.509], [8.743, 4.123, 27.231], [6.08, 2.374, 26.132], [5.31, 5.9, 21.924], [9.89, 5.874, 27.654], [7.872, 7.52, 23.574], [8.969, 8.307, 21.806], [4.963, 4.123, 25.84], [2.239, 0.622, 25.64], [5.313, 5.061, 15.793], [0.828, 5.875, 26.128], [2.197, 9.378, 27.6], [3.491, 4.122, 27.228], [7.448, 2.377, 27.61], [7.491, 4.12, 25.647], [3.317, 9.539, 23.394], [2.356, 3.952, 23.577], [7.827, 4.202, 23.499], [7.491, 0.63, 25.647], [8.833, 2.37, 23.431], [7.49, 7.624, 25.646], [4.638, 9.373, 27.651], [3.491, 0.622, 27.226], [6.705, 3.937, 17.894], [6.077, 5.873, 26.13], [9.562, 7.298, 19.359], [3.492, 7.623, 27.229], [7.448, 9.378, 27.6], [8.914, 9.158, 24.131], [2.241, 4.126, 25.641], [0.985, 9.304, 24.052], [8.742, 7.624, 27.23], [9.891, 2.373, 27.651], [10.212, 0.624, 25.836], [6.341, 9.53, 23.931], [8.91, 5.847, 23.459], [4.638, 2.372, 27.654], [3.943, 7.105, 22.872], [8.283, 1.883, 19.797], [1.811, 0.604, 23.473], [7.448, 5.875, 27.602], [6.498, 4.156, 21.915], [4.349, 8.028, 20.535], [2.24, 7.624, 25.645], [0.828, 9.374, 26.126], [8.744, 0.624, 27.23], [7.555, 6.298, 16.973], [1.362, 4.69, 18.891], [3.215, 4.928, 14.744], [1.592, 7.973, 16.185], [3.982, 1.175, 16.647], [1.166, 7.713, 21.513], [2.601, 9.761, 19.364], [2.135, 0.548, 21.473], [1.475, 1.223, 15.042], [1.547, 4.2, 21.676], [5.852, 7.438, 14.54], [2.157, 1.981, 16.381], [0.05, 10.012, 19.948], [6.863, 8.76, 14.208], [5.545, 7.573, 18.104], [8.364, 8.428, 14.935], [0.631, 7.32, 14.651], [3.88, 5.15, 20.247], [8.921, 3.938, 16.448], [2.815, 7.761, 17.835], [10.232, 8.333, 20.634], [5.145, 4.754, 10.712], [0.951, 3.315, 16.777], [5.262, 0.304, 21.509], [2.858, 2.384, 19.77], [0.288, 2.058, 20.365], [4.171, 8.495, 18.818], [2.59, 9.167, 15.478], [10.202, 4.552, 17.523], [2.444, 4.111, 20.141], [6.442, 7.616, 22.12], [1.568, 1.101, 17.899], [9.117, 4.638, 18.966], [2.089, 0.622, 12.23], [4.26, 5.188, 13.213], [1.616, 0.662, 19.779], [9.306, 1.923, 21.469], [6.265, 2.562, 15.587], [0.424, 8.871, 17.064], [10.246, 0.656, 22.522], [6.968, 4.747, 16.256], [5.767, 1.1, 16.355], [4.957, 10.104, 18.685], [0.119, 6.128, 16.972], [6.721, 5.88, 20.078], [1.715, 4.622, 14.004], [1.053, 2.451, 24.051], [6.126, 10.255, 15.142]]}, "structure_after_r2SCAN": {"cell_angstrom": [10.5, 10.5, 33.0], "elements": "Si O O O O O O O O O Si O Si O O Si Si Si O O O O Si O O O O O Si O O Si O O O Si Si O O O O O O O O Si O Si O O Si Si Si O Si Si Si Si O O Si O O Si O O O Si O O Si O O O Hf Hf Hf O O Hf Hf O O O O Hf O O O Hf O O Hf O O O Hf O O Hf Hf Hf O Hf O O O O Hf O Hf O O O Hf Hf O O O O Hf O Hf O Hf O O O O Hf O O O O O O O Hf O O O O Hf Hf O O W W O O O O O O O W O W O O O O O O W O O O O O W O W W O O O O O W W O O O W W O O O O O O", "tags": "101111111000101100001001001001001111110001001000101111111000110011000111211211111111222211121212121221211221222221112122212122121222112111211222111111111111111111111111111111111111111111111111", "positions_angstrom": [[7.6, 3.977, 12.812], [1.604, 3.578, 8.756], [8.953, 1.524, 9.974], [10.042, 4.644, 10.328], [7.553, 4.401, 14.357], [7.938, 9.633, 9.895], [7.408, 0.673, 11.936], [7.878, 5.262, 11.863], [5.368, 10.004, 10.802], [5.848, 6.997, 9.118], [1.526, 3.075, 7.223], [8.261, 9.441, 5.491], [8.777, 1.506, 11.617], [1.726, 1.472, 7.157], [9.995, 6.714, 12.059], [0.584, 7.416, 13.052], [8.939, 3.014, 6.138], [4.393, 4.19, 7.165], [9.164, 0.213, 7.614], [5.529, 4.785, 6.106], [3.445, 1.262, 10.065], [5.599, 0.946, 6.32], [9.341, 0.075, 5.997], [0.435, 9.019, 12.993], [7.541, 5.536, 7.676], [2.897, 3.779, 6.559], [3.688, 2.759, 12.089], [0.413, 10.182, 5.735], [8.28, 0.438, 8.935], [2.037, 7.126, 12.38], [4.138, 5.215, 8.397], [7.196, 8.347, 6.124], [2.063, 5.047, 10.798], [7.028, 8.591, 12.2], [0.49, 9.821, 10.449], [0.672, 10.266, 12.025], [1.51, 8.975, 9.525], [6.188, 3.265, 12.487], [1.435, 9.415, 7.975], [3.192, 10.084, 6.087], [8.231, 4.339, 5.434], [9.984, 0.771, 12.348], [5.116, 2.912, 7.86], [6.744, 0.899, 8.65], [8.466, 6.716, 9.815], [7.1, 5.345, 6.116], [7.702, 2.66, 7.161], [7.386, 6.855, 8.62], [2.962, 9.243, 10.163], [7.171, 6.848, 5.436], [1.021, 3.982, 10.209], [4.778, 5.913, 9.686], [2.614, 1.799, 11.362], [8.724, 2.92, 12.361], [4.116, 10.302, 9.849], [9.129, 5.835, 11.011], [6.925, 9.839, 11.156], [1.708, 10.411, 6.719], [7.702, 8.119, 7.653], [9.097, 1.572, 5.346], [4.809, 3.928, 12.028], [2.76, 5.772, 15.676], [4.488, 10.1, 8.316], [6.295, 1.896, 7.458], [1.318, 7.376, 9.768], [3.231, 2.815, 15.395], [5.653, 8.899, 6.141], [4.717, 10.113, 6.707], [10.487, 3.394, 6.648], [1.249, 2.609, 11.029], [2.279, 6.632, 10.878], [3.817, 6.863, 10.521], [4.514, 4.978, 27.433], [5.808, 1.664, 20.023], [7.318, 3.056, 19.721], [5.953, 8.481, 25.907], [7.322, 6.525, 18.802], [4.011, 3.411, 22.472], [8.803, 2.915, 21.341], [8.086, -0.524, 23.547], [6.569, -0.269, 19.697], [3.246, 1.128, 22.95], [6.136, 1.468, 23.711], [6.208, 4.945, 23.713], [2.072, 4.98, 27.382], [0.702, 1.48, 25.901], [9.764, 8.479, 27.433], [4.838, -0.27, 25.615], [1.358, 4.954, 23.759], [4.855, 8.265, 22.274], [7.706, -0.151, 21.556], [10.087, 6.73, 25.619], [2.026, 6.819, 23.279], [4.839, 6.728, 25.62], [6.776, 0.484, 17.612], [10.088, 3.23, 25.617], [5.031, 1.554, 22.086], [2.072, 1.48, 27.375], [7.403, 8.402, 19.335], [8.618, 3.228, 27.01], [5.955, 1.479, 25.912], [5.251, 5.014, 21.781], [9.764, 4.979, 27.433], [7.737, 6.708, 23.351], [8.829, 7.564, 21.62], [4.838, 3.228, 25.619], [2.114, -0.273, 25.42], [5.22, 4.568, 15.749], [0.703, 4.98, 25.907], [2.072, 8.483, 27.38], [3.366, 3.227, 27.008], [7.323, 1.482, 27.389], [7.366, 3.225, 25.426], [3.24, 8.658, 23.296], [2.215, 3.076, 23.345], [7.74, 3.344, 23.31], [7.366, -0.265, 25.426], [8.749, 1.502, 23.276], [7.365, 6.729, 25.425], [4.513, 8.478, 27.431], [3.366, -0.272, 27.005], [6.713, 3.362, 17.749], [5.952, 4.978, 25.909], [9.485, 6.509, 19.228], [3.367, 6.728, 27.009], [7.323, 8.483, 27.38], [8.81, 8.285, 23.98], [2.116, 3.231, 25.421], [0.881, 8.415, 23.822], [8.617, 6.729, 27.009], [9.766, 1.478, 27.43], [10.087, -0.271, 25.615], [6.262, 8.638, 23.716], [8.767, 5.022, 23.277], [4.513, 1.477, 27.434], [3.818, 6.256, 22.574], [8.306, 1.077, 19.637], [1.721, -0.291, 23.253], [7.323, 4.98, 27.382], [6.413, 3.261, 21.748], [3.967, 7.625, 20.388], [2.115, 6.729, 25.425], [0.703, 8.48, 25.905], [8.618, -0.271, 27.01], [7.483, 5.815, 16.882], [1.455, 3.791, 18.591], [3.147, 4.478, 14.571], [1.464, 7.421, 16.224], [3.948, 0.769, 16.639], [1.03, 6.943, 21.312], [2.614, 9.351, 18.753], [2.088, -0.516, 21.219], [1.51, 0.495, 14.996], [1.448, 3.561, 21.45], [5.916, 6.962, 14.328], [2.107, 1.47, 16.232], [0.041, 9.255, 19.687], [6.85, 8.352, 14.05], [5.355, 6.699, 18.226], [8.382, 8.032, 14.708], [0.577, 6.951, 14.582], [3.884, 4.425, 20.056], [8.852, 3.506, 16.241], [2.568, 7.005, 17.881], [10.113, 7.612, 20.455], [5.181, 4.676, 10.646], [0.839, 2.822, 16.279], [5.192, -0.496, 21.303], [2.881, 1.623, 19.862], [0.29, 1.314, 20.344], [4.021, 7.84, 18.649], [2.612, 8.57, 15.675], [10.2, 3.941, 17.308], [2.445, 3.378, 19.992], [6.283, 6.802, 21.865], [1.417, 0.837, 17.817], [9.208, 3.774, 18.808], [2.108, 0.522, 12.222], [4.29, 4.98, 13.161], [1.557, -0.029, 19.603], [9.232, 1.104, 21.325], [6.233, 2.092, 15.461], [0.281, 8.379, 17.01], [10.126, -0.247, 22.326], [6.888, 4.266, 16.152], [5.717, 0.636, 16.239], [5.035, 9.336, 18.414], [0.142, 5.578, 16.934], [6.755, 5.045, 20.007], [1.681, 4.307, 13.722], [0.944, 1.564, 23.813], [6.053, 9.776, 15.034]]}, "notes_on_the_results": {"note": "This is one small cell. Its step scatters from cell to cell by 0.6 to 1.2 V, depending on the layer, so only the mean of many is a prediction. A state's shares are as the DFT code divides it among the atoms, and another division would give other shares. In 25 of the 108 cells in the mean, cutting 3 bonds or fewer would part the two films. The other 83 have a mean shift of −0.36 ± 0.10 V."}, "run_times": ["melt and quench of 2 cells with the learned potential PET-MAD, 64 runs (192 atoms): 2,823 to 6,207 s each on 4 vCPUs (AMD EPYC, Intel Xeon).", "r²SCAN relaxation, 128 runs (192 atoms): 179 to 1,510 s each on 16 vCPUs (AMD EPYC, Intel Xeon).", "HSE06 single point, 4 runs (192 atoms): 663 to 1,367 s each on 16 vCPUs (AMD EPYC, Intel Xeon)."]}